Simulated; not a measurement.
{"formula": "RbLi2YBr6", "space_group": "R3", "property": "spin–orbit splittings at the band edges", "method": {"name": "r²SCAN with spin–orbit coupling", "program": "dft", "known_error": "In our tests on 11 semiconductors with no atom heavier than tellurium, r²SCAN's split-off energies were typically 5% under the measured ones (in Carrier and Wei, arXiv:cond-mat/0403409), while its gaps are usually too narrow, and its spin splittings have had only one test against measurement (Sakano et al., arXiv:1205.3005)."}, "notes": ["The bands, and so the gap, were made self-consistent with spin–orbit coupling, with no atom moved.", "Coordinates of k are in the reciprocal axes of the conventional cell.", "The remaining notes are on the crystal's structure and ground state.", "The gap of a halide in r²SCAN+rVV10 is typically 25 to 35% too narrow, by our tests."], "caution": "Some of these results are doubtful; see the notes after them.", "structure": {"cell": {"a": 7.213, "c": 19.525}, "sites": [["Rb", "3a", 0, 0, 0], ["Li", "3a", 0, 0, 0.2155], ["Li", "3a", 0, 0, 0.7266], ["Y", "3a", 0, 0, 0.5336], ["Br", "9b", 0.0054, 0.3478, 0.4665], ["Br", "9b", 0.1064, 0.7686, 0.2951]], "relaxed_in": "r²SCAN+rVV10", "starting_structure": "a calculated one from the Alexandria database"}, "values": {"r²SCAN_gap_without_the_coupling_eV": 4.76, "r²SCAN_gap_with_the_coupling_eV": 4.63, "valence_top_at": "near k = (0, 0, 0.25)", "conduction_bottom_at": "near k = (0.5, −0.06, 0.56)", "valence_spin_splitting_meV": 9, "valence_spin_splitting_coefficient_α_eV_Å": 0.06, "conduction_spin_splitting_meV": 10, "conduction_spin_splitting_coefficient_α_eV_Å": 0.09}, "ground_state": {"method": "r²SCAN+rVV10", "program": "dft", "energy_above_hull_meV_per_atom": 44, "magnetic_order": "none"}, "notes_on_the_results": {"notes": ["Without the coupling, the conduction edge at the zone-boundary point k = (0.5, 0, 0.5) has three levels within 260 meV. With it, the second pair of levels there lies 70 meV higher than the first, and the third 273 meV higher. The closest fit to one threefold level has a split-off energy of 65 meV. That doesn't count as a value, since unrelated levels can fit an energy so far under their spread by chance.", "Without the coupling, the valence edge isn't a threefold level that lies clear of the other bands, so it gets no split-off energy.", "Spins at the valence edge: the band's two branches lie 9.4 meV apart. The edge lies 0.080 Å⁻¹ from Γ, where time reversal makes them meet, and 2.8 meV higher than the band there. Near Γ they part by 2αk, with a linear coefficient α of 0.06 eV Å along [0 0 1] and next to nothing across it. The spins keep mostly to one axis, along [0 0 1]. Their component along it makes up 100% of their squared length, with each direction of k weighted by its splitting squared. Rashba's pattern makes up 0% of the spins' squared length, with the same weights.", "Spins at the conduction edge: the band's two branches lie 9.7 meV apart. The edge lies 0.059 Å⁻¹ from the zone-boundary point k = (0.5, 0, 0.5), where time reversal makes them meet, and 2.4 meV lower than the band there. Near that point they part by 2αk, with a linear coefficient α of 0.09 eV Å roughly along [1 1 0], under 0.05 roughly along [3 1 3], and next to nothing at right angles to both. The spins mix Rashba's pattern with a radial one. Their component along any one axis makes up at most 85% of their squared length, with each direction of k weighted by its splitting squared. The points that are equivalent to it, or nearly, have other axes, and over them all the share is 39%. Rashba's pattern makes up 33% of the spins' squared length, with the same weights."]}, "run_times": {"this_property": ["r²SCAN single point, 2 runs (10 atoms): 11 s (50 k-points) and 18 s (5×5×5 k-mesh) on 4 vCPUs (Intel Xeon).", "r²SCAN single point with band energies, 4 runs (10 atoms, 50 k-points): from 15 s (bands at 15 k-points) to 24 s (bands at 42 k-points) on 4 vCPUs (Intel Xeon), summing to 76 s.", "r²SCAN+SOC single point with band energies (10 atoms, 50 k-points, with a search for the band edges over many further k-points): 31 s on 16 vCPUs (Intel Xeon).", "Together these used 15 vCPU-minutes."]}}